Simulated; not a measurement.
{"formula": "V3O4F2", "space_group": "Pmn2_1", "property": "magnetic ground state among collinear orders", "method": {"name": "r²SCAN+U (U = 1 eV on V)", "program": "dft", "known_error": "On oxides and halides with a U in our tests, it told rightly whether a magnet has a net moment or is an antiferromagnet in 158 of 184, missed measured ordered moments by 0.3 μB on average, and gave an order to 10 of 11 that really have none. Its competing phases and elements may have used one too. Put on one zero, their energies agreed within 0.13 meV per atom in nine of ten, but about one magnetic run in fifty ended in another state."}, "notes": ["The moments are spins alone, and a site's is that within a sphere whose radius is about 0.4 of its atom's shortest bond.", "A label such as V1 counts that element's sites, in the structure's order.", "In our tests on oxides, the gap in r²SCAN with a U missed measured ones by 0.5 eV on average, and was about as often too wide as too narrow."], "caution": "Some of these results are doubtful; see the notes after them.", "values": {"magnetic_order": "ferromagnetic", "kind_of_order_is_decided_in_this_method": true, "net_moment_μB_per_formula_unit": 5.0, "magnetisation_T": 0.61, "site_moments_μB": {"V1": 1.49, "V2": 1.47, "V3": 1.04, "O1": -0.05, "O2": -0.09, "O3": -0.08, "O4": -0.08}, "list_of_orders": [{"order": "parallel spins", "energy_meV_per_magnetic_atom": 0}, {"order": "spins opposed in none of the V1–V1 pairs at 3.02 Å, none of the V1–V3 pairs at 3.43 Å, all at 3.46 Å, none of the V1–V2 pairs at 3.47 Å, none of the V2–V3 pairs at 3.49 Å, all of the V1–V2 pairs at 3.79 Å and all of the V2–V3 pairs at 3.83 Å", "energy_meV_per_magnetic_atom": 13.4}, {"order": "spins opposed in none of the V1–V1 pairs at 3.02 Å, none of the V1–V3 pairs at 3.43 Å, none at 3.46 Å, none of the V1–V2 pairs at 3.47 Å, all of the V2–V3 pairs at 3.49 Å, none of the V1–V2 pairs at 3.79 Å and all of the V2–V3 pairs at 3.83 Å", "energy_meV_per_magnetic_atom": 24}, {"order": "spins opposed in all of the V1–V1 pairs at 3.02 Å, half of the V1–V3 pairs at 3.43 Å, half at 3.46 Å, half of the V1–V2 pairs at 3.47 Å, half of the V2–V3 pairs at 3.49 Å, half of the V1–V2 pairs at 3.79 Å and half of the V2–V3 pairs at 3.83 Å", "energy_meV_per_magnetic_atom": 57}]}, "structure": {"cell": {"a": 3.017, "b": 4.606, "c": 13.656}, "sites": [["V", "2a", 0, 0.1911, 0], ["V", "2a", 0, 0.2548, 0.3271], ["V", "2a", 0, 0.3034, 0.6513], ["O", "2a", 0, 0.5235, 0.0913], ["O", "2a", 0, 0.5521, 0.7566], ["O", "2a", 0, 0.9292, 0.8926], ["O", "2a", 0, 0.9911, 0.5653], ["F", "2a", 0, 0.5828, 0.4273], ["F", "2a", 0, 0.9253, 0.2254]], "relaxed_in": "r²SCAN+U (U = 1 eV on V)", "starting_structure": "a calculated one from the Materials Project"}, "ground_state": {"method": "r²SCAN+U", "program": "dft", "energy_above_hull_meV_per_atom": 16}, "notes_on_the_results": {"notes": ["By their coarse meshes of k-points, the list's energies can be several meV off.", "Another structure of this formula, one from the Materials Project in space group Pmn2_1 too but with its atoms arranged differently, lies 15 meV per atom below the crystal.", "This is the lowest state found from 36 collinear starts. The list's distances and energies, per V, are from rougher runs with fewer k-points, on the structure relaxed from parallel spins. With the two compared states relaxed and with the full k-points, the best other state lies 13.1 meV per V higher. The best other state turns over less often than the simplest orders do, as with two layers up and two down. Against parallel spins, one of the simplest lies at +42 meV per V with the full k-points, and any that had only a rougher run may lie lower. The list leaves out further states, from +26 up.", "The electrons with a U may settle in several states, and this is the lowest that a search found in this cell."]}}